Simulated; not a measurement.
{"formula": "V4W5Mo4", "space_group": "C2/m", "property": "electric field gradients and quadrupole couplings", "method": {"name": "r²SCAN", "program": "dft", "known_error": "In our tests on 74 crystals, 83 quadrupole couplings of various elements lay typically 10% from the measured ones, and within 25% four times in five, though small ones can be far off."}, "notes": ["The gradients are for atoms at rest. Vzz is the tensor's principal value of largest size. A coupling is the size of eQVzz/h, for the isotope's tabulated quadrupole moment Q (Stone, IAEA, INDC(NDS)-0833, 2021). A site's number counts its element's sites in the structure's order.", "Spin–orbit coupling is left out, which can move the gradients at and beside W. In our tests it moved some heavy elements' by next to nothing, and Bi's in Bi₂Se₃ by over half.", "We haven't compared a gradient at W1 and W2 with measurement, so the known error doesn't cover it."], "caution": "Some of these results are doubtful; see the notes after them.", "values": {"sites": {"V1": {"Vzz_1e21_V_per_m2": 0.58, "asymmetry": 0.49, "Vzz_axis": "along its bonds to Mo and V", "isotope": "51V", "quadrupole_coupling_size_MHz": 0.729, "highest_NQR_line_MHz": 0.152}, "V2": {"Vzz_1e21_V_per_m2": -0.79, "asymmetry": 0.02, "Vzz_axis": "along its bonds to Mo and W", "isotope": "51V", "quadrupole_coupling_size_MHz": 0.989, "highest_NQR_line_MHz": 0.212}, "W1": {"Vzz_1e21_V_per_m2": 5.13, "asymmetry": 0.29}, "W2": {"Vzz_1e21_V_per_m2": -1.86, "asymmetry": 0.09}, "W3": {"Vzz_1e21_V_per_m2": null}, "Mo1": {"Vzz_1e21_V_per_m2": 1.08, "asymmetry": 0.89, "isotope": "95Mo", "quadrupole_coupling_size_MHz": 0.577, "highest_NQR_line_MHz": 0.155}, "Mo2": {"Vzz_1e21_V_per_m2": 1.14, "asymmetry": 0.68, "isotope": "95Mo", "quadrupole_coupling_size_MHz": 0.608, "highest_NQR_line_MHz": 0.17}}}, "structure": {"cell": {"a": 12.818, "b": 4.401, "c": 8.061, "beta": 120.91}, "sites": [["V", "4i", 0.0744, 0, 0.6881], ["V", "4i", 0.3856, 0, 0.4603], ["W", "2a", 0, 0, 0], ["W", "4i", 0.306, 0, 0.7658], ["W", "4i", 0.4615, 0, 0.1591], ["Mo", "4i", 0.1524, 0, 0.3873], ["Mo", "4i", 0.2321, 0, 0.0779]], "relaxed_in": "r²SCAN", "starting_structure": "a calculated one from the Alexandria database"}, "ground_state": {"method": "r²SCAN", "program": "dft", "energy_above_hull_meV_per_atom": 29, "magnetic_order": "none"}, "notes_on_the_results": {"notes": ["In 10²¹ V/m², Vzz comes out as −0.77 (asymmetry 0.02) at W3. That isn't given as a value, since it changes much with the k-points.", "At V1, a coarser mesh of k-points changes the gradient by 14%.", "At V2, a coarser mesh of k-points changes the gradient by 8%.", "By Löwdin's projections, V1's d orbitals hold 3.93 electrons, and dxy + dx²−y² − (dxz + dyz)/2 − dz² is +0.01, with z along the axis of Vzz; V2's d orbitals hold 3.90 electrons, and dxy + dx²−y² − (dxz + dyz)/2 − dz² is −0.02, with z along the axis of Vzz. These counts move charge from anions to cations, so they compare only between sites with like neighbours, and to about 0.03 electron. A positive imbalance makes Vzz more positive, but uneven p orbitals, which aren't counted, often outweigh it.", "At W1, W2, Mo1 and Mo2, a coarser mesh of k-points may change the gradient by up to a quarter, or by 0.04 × 10²¹ V/m² where it is small.", "Where the asymmetry is near 1, Vzz's sign and axis say little."]}, "run_times": {"this_property": ["r²SCAN single point with electric field gradients, 2 runs (13 atoms): 18 s (450 k-points) and 35 s (1,080 k-points) on 16 vCPUs (AMD EPYC).", "r²SCAN single point (13 atoms, 450 k-points): 23 s on 16 vCPUs (AMD EPYC).", "Together these used 20 vCPU-minutes."]}}